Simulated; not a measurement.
{"formula": "C15H18O5S2", "space_group": "Cc", "property": "orbital make-up of the electronic states", "method": {"name": "r²SCAN+rVV10, with Löwdin's projections of the states", "program": "our DFT code", "known_error": "In our tests on 61 crystals, our DFT code and VASP agreed within 0.05 eV on a centre and 1 point on a share nine times in ten, but another choice of orbitals often changes a share by 10 to 60% of itself, and typically moves a centre by 0.1 eV, or by 0.3 for an early metal's d and 0.7 for a metal's p."}, "notes": ["Our DFT code projects the states on free atoms' orbitals, made orthogonal by Löwdin's method, and our own script averages over energy, so counts and shares are approximate.", "A shell's centre is the mean energy of the middle 80% of its filled states, over all its element's atoms, and its marks are the means around their 10% and 90% points. Its count includes its share of the bonds, so a formally empty shell has one too.", "What a shell has below the lowest energy that is counted, as in the 2s bands of N, O and F, is left out, so its count can be short.", "Energies are from the valence-band top, and states are counted down to −12 eV. A shell may have gaps between its marks, so its centre is a mean and needn't be a level. Weight in a distant band can pull a mark far out, and the centre too.", "The shares of the highest filled and the lowest empty state are means over any states that are degenerate with them. Those within 0.3 eV can differ, since a flatter band nearby can outweigh that state.", "The rest of the states lies in shells that aren't named, such as most elements' outer s, or in no orbital, as between the atoms.", "The remaining notes are on the crystal's structure and ground state.", "In a crystal of molecules, the gap in r²SCAN+rVV10 was typically 35 to 45% narrower than by G₀W₀ in our tests."], "values": {"filled_shells": {"C 2p": {"electrons_per_atom": 2.9, "centre_eV": -4.62, "lower_mark_eV": -8.7, "upper_mark_eV": -1.5}, "H 1s": {"electrons_per_atom": 0.7, "centre_eV": -5.03, "lower_mark_eV": -9.9, "upper_mark_eV": -2.7}, "O 2p": {"electrons_per_atom": 4.7, "centre_eV": -3.41, "lower_mark_eV": -6.7, "upper_mark_eV": -1.2}, "S 3p": {"electrons_per_atom": 1.7, "centre_eV": -6.56, "lower_mark_eV": -9.2, "upper_mark_eV": -4.4}}, "shares_within_0.3_eV_of_the_valence_band_top_percent": {"C 2p": 54, "O 2p": 40, "H 1s": 3, "the rest": 3}, "shares_within_0.3_eV_of_the_conduction_band_bottom_percent": {"C 2p": 66, "O 2p": 18, "S 3p": 4, "H 1s": 3, "the rest": 8}, "shares_of_the_highest_filled_state_percent": {"C 2p": 55, "O 2p": 39, "H 1s": 3, "the rest": 3}, "shares_of_the_lowest_empty_state_percent": {"C 2p": 64, "O 2p": 21, "S 3p": 4, "H 1s": 4, "the rest": 8}}, "structure": {"cell": {"a": 8.555, "b": 26.964, "c": 7.026, "beta": 115.83}, "sites": [["C", "4a", 0, 0.0437, 0], ["C", "4a", 0.0043, 0.3712, 0.1304], ["C", "4a", 0.0797, 0.2996, 0.3622], ["C", "4a", 0.1027, 0.4217, 0.1837], ["C", "4a", 0.1158, 0.4172, 0.5222], ["C", "4a", 0.1318, 0.3299, 0.2509], ["C", "4a", 0.2144, 0.4179, 0.417], ["C", "4a", 0.2717, 0.3189, 1.0098], ["C", "4a", 0.3038, 0.3261, 0.241], ["C", "4a", 0.3708, 0.1247, 0.7238], ["C", "4a", 0.4038, 0.4079, 0.4914], ["C", "4a", 0.4117, 0.2819, 0.3708], ["C", "4a", 0.4224, 0.3727, 0.3284], ["C", "4a", 0.427, 0.0794, 0.875], ["C", "4a", 0.4828, 0.3821, 0.7075], ["H", "4a", 0.0362, 0.2182, 0.8634], ["H", "4a", 0.1166, 0.1286, 0.2474], ["H", "4a", 0.1377, 0.0505, 0.0508], ["H", "4a", 0.1469, 0.2682, 0.4595], ["H", "4a", 0.1616, 0.4127, 0.6906], ["H", "4a", 0.1627, 0.4332, 0.0824], ["H", "4a", 0.1926, 0.2861, 0.9438], ["H", "4a", 0.2045, 0.3505, 0.911], ["H", "4a", 0.2371, 0.1206, 0.6063], ["H", "4a", 0.3446, 0.2473, 0.3015], ["H", "4a", 0.3362, 0.0692, 0.9382], ["H", "4a", 0.3964, 0.3142, 1.005], ["H", "4a", 0.4089, 0.3493, 0.7087], ["H", "4a", 0.4343, 0.2833, 0.5359], ["H", "4a", 0.442, 0.1362, 0.4603], ["H", "4a", 0.4482, 0.4744, 0.3457], ["H", "4a", 0.4847, 0.4078, 0.8288], ["H", "4a", 0.487, 0.4815, 0.6136], ["O", "4a", 0.0112, 0.4877, 0.7711], ["O", "4a", 0.0352, 0.1201, 0.7718], ["O", "4a", 0.2432, 0.2149, 0.711], ["O", "4a", 0.2803, 0.0356, 0.4864], ["O", "4a", 0.3934, 0.176, 0.0641], ["S", "4a", 0.3808, 0.183, 0.8538], ["S", "4a", 0.4373, 0.0351, 0.6815]], "relaxed_in": "r²SCAN+rVV10", "starting_structure": "a measured one from the Crystallography Open Database"}, "ground_state": {"method": "r²SCAN+rVV10", "program": "our DFT code", "energy_above_hull_meV_per_atom": 232, "magnetic_order": "none"}, "notes_on_the_results": {"notes": ["The remaining notes are on the crystal's structure and ground state.", "Its volume ends 5% smaller than in the measured structure from which it began. The calculation leaves out thermal and zero-point expansion."]}, "run_times": {"this_property": ["Our DFT code, r²SCAN+rVV10 single point with density of states (80 atoms, 4×4×4 k-mesh, 9×9×9 k-mesh for the density of states): 18 min on 16 vCPUs (Intel Xeon)."]}}